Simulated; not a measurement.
{"formula": "YAuTe2", "space_group": "Amm2", "property": "plasma frequency and Fermi velocity", "method": {"name": "r²SCAN+rVV10", "program": "The DFT code and BoltzTraP2 26.3.1", "known_error": "In our tests on 28 metals, its plasma frequencies missed the measured ones by 13% in the median and were mostly too high, most of all in the magnets Fe and FeSn, at 1.7 and 2.6 times the measured."}, "notes": ["BoltzTraP2 interpolated the bands from 848 irreducible k-points. The sums over the Fermi surface are at 300 K, without spin–orbit coupling. The plasma frequency is Drude's, unscreened. All electrons are taken to have one mean free path λ, which isn't calculated. Correlations that make electrons heavier are left out."], "caution": "Some of these results are doubtful; see the notes after them.", "values": {"plasma_frequency_eV": 4.9, "rms_fermi_velocity_1e5_m_per_s": 11.9, "resistivity_times_mean_free_path_1e-16_ohm_m2": 24.5, "lowest_plasma_frequency_eV": 0.33, "highest_plasma_frequency_eV": 6.1, "resistivity_times_mean_free_path_along_best_axis_1e-16_ohm_m2": 15.6, "resistivity_times_mean_free_path_along_worst_axis_1e-16_ohm_m2": null}, "structure": {"cell": {"a": 4.051, "b": 4.036, "c": 13.188}, "sites": [["Y", "2a", 0, 0, 0], ["Au", "2b", 0.5, 0, 0.1843], ["Te", "2a", 0, 0, 0.6827], ["Te", "2b", 0.5, 0, 0.4094]], "relaxed_in": "r²SCAN+rVV10", "starting_structure": "a calculated one from the Alexandria database"}, "ground_state": {"method": "r²SCAN+rVV10", "program": "dft", "energy_above_hull_meV_per_atom": 43, "magnetic_order": "none"}, "notes_on_the_results": {"notes": ["The plasma frequency is 6.10 eV along b, 5.89 along a and 0.33 along c, with a root mean square of 4.90. On their own k-mesh, these sums have 0.18 states per eV and atom at the Fermi level.", "The resistivity times λ is 15.6 × 10⁻¹⁶ Ω m² along b, 17.1 along a and 5200 along c, with a harmonic mean of 24.5. A product of over 999 isn't given as a value, since it is only rough, and the k-mesh's noise can make it far too low."]}, "run_times": {"this_property": ["r²SCAN+rVV10 single point with band energies (4 atoms, 400 k-points, bands at 132 k-points): 23 s on 4 vCPUs (AMD EPYC).", "r²SCAN+rVV10 single point with band energies, 4 runs (4 atoms, 400 k-points): from 10 s (bands at 335 k-points) to 18 s (bands at 848 k-points) on 16 vCPUs (AMD EPYC), summing to 48 s.", "BoltzTraP2, band interpolation and Boltzmann transport, 3 runs (4 atoms, 3 bands): from 4 s (132 irreducible k-points) to 6 s (848 irreducible k-points) on 4 vCPUs (AMD EPYC), summing to 16 s.", "Together these used 15 vCPU-minutes."]}}